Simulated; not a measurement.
{"formula": "Ca3Al2As4", "space_group": "Pnnm", "property": "spin–orbit splittings at the band edges", "method": {"name": "r²SCAN with spin–orbit coupling", "program": "dft", "known_error": "In our tests on 11 semiconductors with no atom heavier than tellurium, r²SCAN's split-off energies were typically 5% under the measured ones (in Carrier and Wei, arXiv:cond-mat/0403409), while its gaps are usually too narrow, and its spin splittings have had only one test against measurement (Sakano et al., arXiv:1205.3005)."}, "notes": ["The bands, and so the gap, were made self-consistent with spin–orbit coupling, with no atom moved.", "The crystal has an inversion, which with time reversal keeps every level twofold, so no band's spins are split.", "The remaining notes are on the crystal's structure and ground state.", "The gap in r²SCAN is typically 20 to 30% too narrow, by our tests."], "caution": "Some of these results are doubtful; see the notes after them.", "structure": {"cell": {"a": 6.719, "b": 15.662, "c": 4.123}, "sites": [["Ca", "2a", 0, 0, 0], ["Ca", "4g", 0.2898, 0.1995, 0], ["Al", "4g", 0.1247, 0.4177, 0], ["As", "4g", 0.2387, 0.5679, 0], ["As", "4g", 0.2556, 0.8376, 0]], "relaxed_in": "r²SCAN", "starting_structure": "a calculated one from the Alexandria database"}, "values": {"r²SCAN_gap_without_the_coupling_eV": 1.18, "r²SCAN_gap_with_the_coupling_eV": 1.11, "valence_top_at": "Γ", "conduction_bottom_at": "Γ", "valence_spin_splitting_meV": 0, "valence_spin_splitting_coefficient_α_eV_Å": 0, "conduction_spin_splitting_meV": 0, "conduction_spin_splitting_coefficient_α_eV_Å": 0}, "ground_state": {"method": "r²SCAN", "program": "dft", "energy_above_hull_meV_per_atom": 0, "magnetic_order": "none"}, "notes_on_the_results": {"notes": ["Without the coupling, the valence edge at Γ has three levels within 329 meV. With it, the second pair of levels there lies 138 meV lower than the first, and the third 455 meV lower. The closest fit to one threefold level has a split-off energy of 269 meV. That doesn't count as a value, since levels so far apart may be unrelated, and fit by chance.", "Without the coupling, the conduction edge isn't a threefold level that lies clear of the other bands, so it gets no split-off energy."]}, "run_times": {"this_property": ["r²SCAN+SOC single point with band energies (18 atoms, 24 k-points, with a search for the band edges over many further k-points): 19 s on 16 vCPUs (AMD EPYC)."]}}